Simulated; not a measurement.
{"title": "A matched pair for the selective deposition of Ru: Ru(EtCp)₂, with EtOH as the inhibitor, on TaN(100) and on SiOCH", "precursor": "Ru(EtCp)₂ [bis(ethylcyclopentadienyl)ruthenium]", "inhibitor": "EtOH [ethanol]", "co-reactant": "H₂ [hydrogen]", "series": ["Selective deposition: Ru(EtCp)₂ [bis(ethylcyclopentadienyl)ruthenium], after EtOH [ethanol], on two surfaces. The first is each member in turn, and the second is methylated amorphous SiO₂ (a model of SiOCH), with 2.8 Si–CH₃ and 1.4 OH per nm²", "Selective deposition: Ru(EtCp)₂ [bis(ethylcyclopentadienyl)ruthenium], after each inhibitor, on two surfaces. The first is bare cubic TaN(100), distorted, and the second is methylated amorphous SiO₂ (a model of SiOCH), with 2.8 Si–CH₃ and 1.4 OH per nm²"], "method": "Plane-wave PAW DFT, on periodic slabs. Learned potentials quenched any glass and proposed the poses and paths, and r²SCAN+rVV10 refined the lowest, so it gives the structures, bond lengths and charges. The other functionals' energies are single points on those structures, with hybrids only where the slab has a gap. A lower pose or path may exist, and only a few sorts of first reaction were searched. On a layer those were up to three sorts at what is left of the surface, and one attack on the inhibitor.", "known_errors": "Such calculations failed our test of whether they predict a measured selectivity. A kinetic rule, which we fixed beforehand, turned their energies into a call of growth on one surface, on the other, or with no selectivity. It was right for 22 of 50 published cases (44%), where always saying “no selectivity” is right for 25. Of the 25 selective cases it got 6 and had 3 backwards, and it called 9 of the other 25 selective. Where all the functionals agreed it was right for 19 of 38. On 24 further cases it got 11, as does that same guess. This tests the slabs, the energies and that rule together, and says nothing of any one energy's accuracy. The simpler comparisons of rates that are given here weren't tested themselves, and neither they nor the methods' agreement should be read as a forecast of whether or where a film grows. Each surface is one small, ideal patch, which is taken to stay as it is. A rate is that of the most reactive site that was found, however scarce, so a face with few such sites can seem as reactive as one with many. Steps, grain boundaries, dirt, later reactions, the precursor's decomposition in the gas and the growth of nuclei are left out, so a ratio of first steps' rates isn't a film's selectivity. This method's transition states missed our check against measurements: r²SCAN+rVV10 put 18 of 19, mostly of small molecules on silicon and metals, lower against the gas than experiments do, and was off by 0.38 eV on average (76% of their mean size, or 3.7 decades in a rate at 250 °C), and rev-vdW-DF2 by 0.30 eV (59%). A second check judged r²SCAN+rVV10's mean errors by pass marks that we fixed beforehand. Its measurements are mostly of small molecules, and its desorptions mostly of weakly bound ones, near 200 K. The 55 free-energy barriers to desorption from metals were 22% off, mostly too high, which passes, but is no better than guessing one value for all (rev-vdW-DF2 was 30% off, mostly too low, and misses). Without Au and Ag r²SCAN+rVV10's error is 32%, which would miss. The 31 on bare oxides and graphite were 18% off, which passes (rev-vdW-DF2 was 29% off, and misses). The 20 prefactors of desorption were 1.5 decades off, mostly too high, which only just passes, but is no better than guessing one value for all. The 16 free-energy barriers to a first reaction on metals were 26% off, mostly too low, which misses (rev-vdW-DF2 was 26% off, mostly too low, and misses). The 14 free-energy barriers to a layer's decomposition on metals were 51% off, mostly too high, which misses, and is no better than guessing one value for all (rev-vdW-DF2 was 50% off, and misses). The worst was four times too high, in a perfect layer that left its fragments no free site, and 3 more layers gave no value. The 10 chances that a precursor reacts at a collision were 4.2 decades off, too high in 8, which misses, and is no better than guessing one value for all (rev-vdW-DF2 was 4.0 decades off, too high in 8, and misses). About half of those references are our estimates from the dose that saturates a face, whereas the calculation is for its best site. The 12 chances that H₂ or CH₄ reacts at a collision with a metal were 1.6 decades off, too high in 12, which passes (rev-vdW-DF2 was 1.0 decades off, too high in 10, and passes). The 43 full layers' densities were 27% off, which misses. On metals the outcome was right for 42 of 43 molecules that react on heating, and 18 of 27 that leave whole, which misses. Another 5 of its slowest cases hadn't ended. No rate was checked for a precursor of Mo, Ru or Hf, on a native oxide, or for any precursor on a layer. The TaN(100) slab isn't in its lowest form. The values here count from the slab as it was prepared, unless they say otherwise. We didn't test whether a state has taken a lower form. Our TaN(100) has only three planes, which may be too few. The SiOCH slab may not be in its lowest form. ", "definitions": "Energies are electronic ones, in eV, with no zero-point term. A binding energy, a top and a reaction energy count from the surface and the molecule apart, and are negative where they lie lower. A reaction's top is its highest saddle, or what stands in for one, and its products may lie higher still. Its barrier is that top above the whole molecule's bound state, as it's given. No barrier was searched between that state and the gas or a path's start, so the desorption barrier is taken as the binding's size. A reaction's values are those of the site where its path was followed, and its product may lie lower at another. A table of the fastest reaction's rates takes each method's own fastest at each temperature. But on a layer each reaction's way in from the gas was followed too, and gives the top where it's the harder step. A layer's loss counts from the intact layer, with any co-reactant apart. It's that of one of the better-held molecules, so a weaker one may go sooner, and the last ones later. A method that has no value for it is given r²SCAN+rVV10's in the fates. Those and the uptakes are a freshly dosed layer's, before any co-reactant. A star marks what is bound to the surface, and ·H a molecule or ligand that has taken up a hydrogen.", "rates": {"about": "Rates are by transition-state theory, from each named method's energies on r²SCAN+rVV10's structures, with a value for each temperature. The spread is the range of the methods' logarithms. rev-vdW-DF2 and optB88-vdW are close kin, so their agreement shows little. Gases are ideal, with their translation, rigid rotation, symmetry number and spin. Calculated vibrations are r²SCAN+rVV10's harmonic ones, of the whole molecule and of the surface's light atoms that it engages. A small imaginary one counts as real, and any under 50 cm⁻¹ is raised to that. Estimated vibrations come from a rule of ours, which turns a gas's rigid motions into soft vibrations and is fitted to calculated ones, so their prefactors are only typical ones. On 919 calculated states, most of them outside that fit, it misses the free energy's thermal part by 12% on average (about 13-fold in a rate at 280 °C), and by far more with bulky ligands, so it's shifted to match a like calculated state where there is one. For a bulky precursor that is bonded or reacting on an insulator's layer, that shift instead comes from fits of ours to how tightly its structure is held, made on about 4,000 calculated states. With each face left out in turn, they miss those states' thermal part by 5% on average (about threefold in a rate at 250 °C). They're less sure in the most crowded states, and at a top that is no saddle. On a conductor's layer the same fits are used, and are less sure, since they were made on insulators. They're corrected there by half of their mean miss on the clean face, for that precursor or else for others. Every site is taken to cover 0.2 nm², to match the calculated one, to ignore its neighbours and to trap each molecule that strikes it while it's empty. Desorption follows from that by detailed balance. “At once” marks a constant over kT/h, about 10¹³ s⁻¹, where this theory fails and no spread is given. A reaction's rate is how fast an unreacted site is converted for good, if that were its only reaction. A product can fall back until its by-product leaves, or until a further step uses it up, which is assumed to take a second. Only the time that a site spends unreacted is counted, so a rate can exceed that step's. A layer's group that leaves as a molecule counts as lost only once it's in the gas. An H atom that splits off an arriving molecule on a metal is assumed not to return. The rate includes the wait for a molecule, so it can't exceed the collisions, and methods that all reach that limit may still differ on the barrier. Tunnelling, other conformers and a weakly bound molecule's free gliding are left out, so the spread isn't the whole error. These are single steps on an ideal face, and not rates of growth.", "celsius": [150, 250, 350], "pressures_Pa": {"precursor": 10, "inhibitor": 100, "co-reactant": 100}}, "surfaces": {"TaN(100)": {"is": "bare cubic TaN(100), distorted", "note": "Real cubic TaN has vacancies. This perfect, thin slab distorts, which lifts one top N in four and lowers the energy by about 0.17 eV for each top Ta. That pattern is this cell's, not a measured one, and an adsorbate can change it.", "work_function_eV": {"r²SCAN+rVV10": 3.34}}, "SiOCH": {"is": "methylated amorphous SiO₂ (a model of SiOCH), with 2.8 Si–CH₃ and 1.4 OH per nm²", "note": "This is one patch of 1.5 nm² of one glass, whose sites differ from each other and from other patches'. It has strained small rings, and hollows about 5 Å deep. Its methyls are all on top, where a real low-k film also has them inside, and often pores.", "slab's_band_edges_from_the_vacuum_eV": {"r²SCAN+rVV10": {"highest_filled": -7.73, "lowest_empty": -1.43}, "HSE06-D3(BJ)": {"highest_filled": -8.57, "lowest_empty": -1.24}}}}, "precursor_on_the_clean_surfaces": {"TaN(100)": {"cell": "1.54 nm², 96 atoms before the gas, 3×3 k-points and 510 eV", "doubts": ["Some of these results are doubtful; see the notes after them."], "whole_molecule": {"held_by": "no bond or hydrogen bond, going by distances", "shortest_distances_Å": {"its H to the face's Ta": 2.38}, "bader_charge_of_the_bound_molecule_e": -0.04, "binding_energy_eV": {"r²SCAN+rVV10": -1.19, "rev-vdW-DF2": -0.9, "optB88-vdW": -1.09, "spread": "0.29 eV (24%)"}, "vibrations": "calculated", "desorption": {"log10_prefactor_per_second_at_250_C": 17.5, "log10_rate_constant_per_second": {"r²SCAN+rVV10": [4.3, 6.8, 8.5], "rev-vdW-DF2": [7.7, 9.6, 10.9], "optB88-vdW": [5.4, 7.8, 9.3], "spread": [3.4, 2.8, 2.4]}}}, "fastest_reaction_by_r²SCAN+rVV10_at_250_C": {"equation": "Ru(EtCp)₂ → Ru(EtCp)* + EtCp*", "doubts": ["Some of these results are doubtful; see the notes after them."], "sort": "scission of its Ru–EtCp bond", "lengths_at_its_top_Å": {"Ru–C, parting": 2.4}, "bader_charge_of_the_gas's_atoms_at_its_end_e": -1.03, "vibrations": "calculated", "log10_prefactor_per_second_at_250_C": 12.4, "notes_on_the_results": {"doubts": ["One of its bonds parts where no saddle was located, so its saddle is that of another stage.", "Its reaction energy is that of a lower form of the product, to which no way was calculated."]}}, "other_reactions": [{"equation": "Ru(EtCp)₂ → C₁₄H₁₇Ru* + H*, by C–H scission, on the face's metal atoms", "doubts": ["Some of these results are doubtful; see the notes after them."], "notes_on_the_results": {"doubts": ["Its reaction energy is that of a lower form of the product, to which no way was calculated."]}}, {"equation": "Ru(EtCp)₂ → C₁₄H₁₇Ru* + H*, by C–H scission, with the H going to the face's N", "notes_on_the_results": {"doubts": ["At 250 °C its product mostly falls back."]}}], "notes_on_the_results": {"doubts": ["The single point of the bound molecule has a force of 0.10 eV/Å, where the run that made its structure had 0.02. That run had no spin, and the single point has moments."]}}, "SiOCH": {"whole_molecule": {"held_by": "no bond or hydrogen bond, going by distances", "shortest_distances_Å": {"its C to the face's H": 2.1}, "bader_charge_of_the_bound_molecule_e": 0.03, "binding_energy_eV": {"r²SCAN+rVV10": -0.84, "rev-vdW-DF2": -0.77, "optB88-vdW": -1.1, "HSE06-D3(BJ)": -0.97, "ωB97M-V": -0.9, "spread": "0.33 eV (39%)"}, "vibrations": "calculated", "desorption": {"log10_prefactor_per_second_at_250_C": 17.3, "log10_rate_constant_per_second": {"r²SCAN+rVV10": [8.6, 10.3, 11.4], "rev-vdW-DF2": [9.3, 10.9, 11.9], "optB88-vdW": [5.5, 7.8, 9.3], "HSE06-D3(BJ)": [7.0, 9.0, 10.3], "ωB97M-V": [7.8, 9.6, 10.8], "spread": [3.8, 3.1, 2.6]}}}, "fastest_reaction_by_r²SCAN+rVV10_at_250_C": {"equation": "O–H* + Ru(EtCp)₂ → O–Ru(EtCp)* + EtCpH", "doubts": ["Some of these results are doubtful; see the notes after them."], "sort": "exchange of its EtCp with the face's O–H", "lengths_at_its_top_Å": {"O–H, parting": 1.24, "H–C, forming": 1.35, "Ru–O, forming": 2.17}, "reaction_energy_with_the_by_product_in_the_gas_eV": {"r²SCAN+rVV10": 1.98, "rev-vdW-DF2": 1.89, "optB88-vdW": 1.57, "HSE06-D3(BJ)": 1.96, "ωB97M-V": 2.02, "spread": "0.45 eV (23%)"}, "desorption_barrier_of_the_by_product_eV": {"r²SCAN+rVV10": 1.73, "rev-vdW-DF2": 1.62, "optB88-vdW": 1.71, "HSE06-D3(BJ)": 1.57, "ωB97M-V": 1.57, "spread": "0.16 eV (9%)"}, "vibrations": "calculated", "log10_prefactor_per_second_at_250_C": 12.2, "notes_on_the_results": {"doubts": ["A stretch of its way has no located saddle, and a higher one may lie there."]}}}}, "inhibitor_on_the_clean_surfaces": {"TaN(100)": {"cell": "1.54 nm², 96 atoms before the gas, 3×3 k-points and 540 eV", "doubts": ["Some of these results are doubtful; see the notes after them."], "whole_molecule": {"held_by": "1 bond between its O and the face's Ta and 1 hydrogen bond between its H and the face's N", "shortest_distances_Å": {"its O to the face's Ta": 2.23, "its H to the face's N": 2.07}, "bader_charge_of_the_bound_molecule_e": -0.02, "binding_energy_eV": {"r²SCAN+rVV10": -1.29, "rev-vdW-DF2": -1.09, "optB88-vdW": -1.18, "spread": "0.20 eV (16%)"}, "vibrations": "calculated", "desorption": {"log10_prefactor_per_second_at_250_C": 17.0, "log10_rate_constant_per_second": {"r²SCAN+rVV10": [2.7, 5.5], "rev-vdW-DF2": [5.1, 7.4, 8.9], "optB88-vdW": [4.0, 6.5, 8.2]}}}, "fastest_reaction_by_r²SCAN+rVV10_at_250_C": {"equation": "EtOH → OEt* + H*, by O–H scission, with the H going to the face's N", "sort": "scission of its O–H bond at the face's N", "lengths_at_its_top_Å": {"O–H, parting": 1.21, "H–N, forming": 1.34}, "bader_charge_of_the_gas's_atoms_at_its_end_e": -0.3, "vibrations": "calculated", "log10_prefactor_per_second_at_250_C": 12.7}, "other_reactions": [{"equation": "EtOH → OEt* + H*, by O–H scission, on the face's metal atoms"}], "notes_on_the_results": {"doubts": ["The single point of the bound molecule has a force of 0.10 eV/Å, where the run that made its structure had 0.02. That run had no spin, and the single point has moments."]}}, "SiOCH": {"whole_molecule": {"held_by": "1 hydrogen bond between its O and the face's H and 1 hydrogen bond between its H and the face's O", "shortest_distances_Å": {"its O to the face's H": 1.7, "its H to the face's O": 2.17}, "bader_charge_of_the_bound_molecule_e": 0.03, "binding_energy_eV": {"r²SCAN+rVV10": -0.77, "rev-vdW-DF2": -0.73, "optB88-vdW": -0.86, "HSE06-D3(BJ)": -0.78, "ωB97M-V": -0.77, "spread": "0.13 eV (17%)"}, "vibrations": "calculated", "desorption": {"log10_prefactor_per_second_at_250_C": 16.5, "log10_rate_constant_per_second": {"r²SCAN+rVV10": [8.6, 11.2], "rev-vdW-DF2": [9.2, 10.6, 11.5], "optB88-vdW": [7.6, 9.3, 10.4], "HSE06-D3(BJ)": [8.6, 10.1, 11.1], "ωB97M-V": [8.6, 11.2]}}}, "fastest_reaction_by_r²SCAN+rVV10_at_250_C": {"equation": "OH* + EtOH → OEt* + H₂O", "sort": "condensation of its O–H with the face's O–H group", "lengths_at_its_top_Å": {"O–H, parting": 1.13, "Si–O, parting": 1.86, "H–O, forming": 1.32, "Si–O, forming": 1.79}, "reaction_energy_with_the_by_product_in_the_gas_eV": {"r²SCAN+rVV10": -0.18, "rev-vdW-DF2": -0.18, "optB88-vdW": -0.26, "HSE06-D3(BJ)": -0.2, "ωB97M-V": -0.22, "spread": "0.08 eV (44%)"}, "desorption_barrier_of_the_by_product_eV": {"r²SCAN+rVV10": 0.34, "rev-vdW-DF2": 0.3, "optB88-vdW": 0.35, "HSE06-D3(BJ)": 0.31, "ωB97M-V": 0.31, "spread": "0.05 eV (15%)"}, "vibrations": "calculated and estimated", "log10_prefactor_per_second_at_250_C": 11.6}, "other_reactions": [{"equation": "EtOH → OEt* + H*, by O–H scission, opening one of the face's Si–O bonds", "notes_on_the_results": {"doubts": ["At 250 °C its product mostly falls back."]}}]}}, "inhibitor_layers": {"TaN(100)": {"form": "a layer of C₂H₅O from EtOH, held by O–Ta bonds (EtOH → C₂H₅O* + ½ H₂)", "doubts": ["Some of these results are doubtful; see the notes after them."], "molecules_in_the_cell": 12, "molecules_per_nm2": 7.8, "height_Å": 4.4, "bonds_to_the_face": {"O–Ta": {"for_each_molecule": 1.0, "mean_Å": 1.91}}, "share_of_the_face_hidden_from_above": 1.0, "widest_opening_from_above_Å": 0.0, "widest_opening_with_one_missing_Å": 0.8, "energy_of_adding_the_first_eV": {"r²SCAN+rVV10": -2.03, "rev-vdW-DF2": -1.78, "optB88-vdW": -1.92, "spread": "0.25 eV (12%)"}, "loss_by_heat": {"equation": "C₂H₅O* → C₂H₄ + OH*", "doubts": ["Some of these results are doubtful; see the notes after them."], "reaction_energy_with_the_by_product_in_the_gas_eV": {"r²SCAN+rVV10": 0.6, "rev-vdW-DF2": 0.45, "optB88-vdW": 0.51, "spread": "0.15 eV (25%)"}, "vibrations": "calculated and estimated", "log10_rate_per_molecule_per_second": {"rev-vdW-DF2": [-1.1, 3.9], "optB88-vdW": [-0.2, 2.6, 4.6]}, "notes_on_the_results": {"doubts": ["Its saddle is DFT's version of a proposed path's top, and wasn't joined to the reactants and the product, so a higher one may lie on the way.", "The layer is crowded, in that its weakest molecule gains 0.7 eV less than a lone one in r²SCAN+rVV10. Any one molecule's loss can relieve that, so a fast loss may only thin the layer.", "In the products of C₂H₅O* → C₂H₅* + O* one of the face's Ta atoms has moved 2.7 Å from its site, which their energy includes."]}}, "notes_on_the_results": {"doubts": ["The program warned of the clean slab (uncompensated moments).", "The program warned of the cell with 4 molecules (changed order).", "The single point of the cell with 5 molecules lies 0.05 eV below its relaxation's last energy, so the two are in unlike electronic states.", "The program warned of the cell with 10 molecules (density in vacuum).", "The program warned of the cell with 11 molecules (density in vacuum).", "The single point of the cell with 12 molecules lies 0.05 eV below its relaxation's last energy, so the two are in unlike electronic states.", "The program warned of the cell with 12 molecules (density in vacuum).", "The program warned of the cell with 13 molecules (density in vacuum)."]}}, "SiOCH": {"doubts": ["Some of these results are doubtful; see the notes after them."], "height_Å": 2.4, "bonds_to_the_face": {"O–Si": {"for_each_molecule": 1.0}}, "hydrogen_bonds": {"the face's O–H to its O": {"for_each_molecule": 0.4, "mean_Å": 1.77}}, "share_of_the_face_hidden_from_above": 0.6, "widest_opening_from_above_Å": 4.0, "widest_opening_with_one_missing_Å": 4.1, "face's_protons_left_in_the_cell": {"O–H": 7}, "energy_of_adding_the_first_eV": {"r²SCAN+rVV10": -1.29, "rev-vdW-DF2": -1.25, "optB88-vdW": -1.39, "HSE06-D3(BJ)": -1.29, "ωB97M-V": -1.29, "spread": "0.14 eV (11%)"}, "notes_on_the_results": {"doubts": ["By r²SCAN+rVV10 this form wouldn't be taken up in 100 s at 100 Pa and then stay for a second, between 100 and 300 °C, so the layer may not form.", "Its first molecule's energy is -1.29 eV in r²SCAN+rVV10, where the separate calculation of its reactions on the clean face gave -0.85, at another site or in another pose or cell."]}}}, "precursor_on_a_full_layer": {"TaN(100)": {"note": "These take the layer as given, though r²SCAN+rVV10 doesn't show it to stay at 250 or 350 °C.", "cell": "1.54 nm², with 192 atoms in the slab and its layer, 3×3 k-points and a cutoff of 540 eV", "not_searched": ["The clean face's reaction Ru(EtCp)₂ → C₁₄H₁₇Ru* + H*, by C–H scission, with the H going to the face's N wasn't searched here."], "whole_molecule": {"held_by": "no bond or hydrogen bond, going by distances", "shortest_distances_Å": {"its H to an inhibitor's H": 2.26}, "height_of_its_Ru_above_the_undisturbed_layer's_highest_heavy_atom_Å": 4.1, "bader_charge_of_the_bound_molecule_e": 0.0, "binding_energy_eV": {"r²SCAN+rVV10": -0.6, "rev-vdW-DF2": -0.55, "optB88-vdW": -0.82, "spread": "0.27 eV (45%)"}, "vibrations": "estimated", "desorption": {"log10_rate_constant_per_second": {"r²SCAN+rVV10": [12.4, "at once", "at once"], "rev-vdW-DF2": ["at once", "at once", "at once"], "optB88-vdW": [9.8, 11.4]}}}}, "SiOCH": "It wasn't calculated, since this layer isn't shown to stay at any of these temperatures, by any of the methods."}, "precursor_on_a_layer_with_one_molecule_missing": {"TaN(100)": {"note": "These take the layer as given, though r²SCAN+rVV10 doesn't show it to stay at 250 or 350 °C.", "cell": "1.54 nm², with 184 atoms in the slab and its layer, 3×3 k-points and a cutoff of 540 eV", "not_searched": ["The clean face's reaction Ru(EtCp)₂ → C₁₄H₁₇Ru* + H*, by C–H scission, with the H going to the face's N wasn't searched here."], "whole_molecule": {"held_by": "no bond or hydrogen bond, going by distances", "shortest_distances_Å": {"its H to an inhibitor's H": 2.08}, "height_of_its_Ru_above_the_undisturbed_layer's_highest_heavy_atom_Å": 3.8, "bader_charge_of_the_bound_molecule_e": 0.0, "binding_energy_eV": {"r²SCAN+rVV10": -0.62, "rev-vdW-DF2": -0.57, "optB88-vdW": -0.84, "spread": "0.27 eV (44%)"}, "vibrations": "estimated", "desorption": {"log10_rate_constant_per_second": {"r²SCAN+rVV10": [12.2, "at once", "at once"], "rev-vdW-DF2": [12.8, "at once", "at once"], "optB88-vdW": [9.6, 11.2, 12.4], "spread": [3.2, null, null]}}}, "fastest_reaction_by_r²SCAN+rVV10_at_250_C": {"equation": "Ru(EtCp)₂ → C₁₄H₁₇Ru* + H*, by C–H scission, on the face's metal atoms", "doubts": ["Some of these results are doubtful; see the notes after them."], "sort": "scission of one of its C–H bonds on the face's metal atoms", "lengths_at_its_top_Å": {"C–H, parting": 1.73}, "reaction_energy_eV": {"r²SCAN+rVV10": 1.32, "optB88-vdW": 1.29}, "vibrations": "estimated", "log10_prefactor_per_second_at_250_C": 11.8, "notes_on_the_results": {"doubts": ["By r²SCAN+rVV10 at 250 °C its H could return within a second, so its rate holds only if that H is carried off."]}}}, "SiOCH": "It wasn't calculated, since this layer isn't shown to stay at any of these temperatures, by any of the methods."}, "comparison": {"about": "These are calculated steps on ideal slabs, and no forecast of whether or where a film grows, even where the methods agree. A rule that we built on such steps called 22 of 50 published cases of selective deposition rightly (44%), where always saying “no selectivity” gets 25. What follows comes from the same states as the rates above. The precursor's uptake is how often an empty site gains it for at least a second. Where the bound molecule stays that long, every collision is assumed to count, less any that a calculated saddle before that state turns back. Otherwise it's the collisions times the chance of its likeliest reaction that leaves its central atom there. It has a range where a product can fall back or carry that atom off, or where the whole molecule, if it ignored its neighbours, would fill most sites but leaves within a second, as the further step that uses that state up takes a second or no time. Where r²SCAN+rVV10 has a by-product leave within that second, its calculated exit is the further step, and gives no range. By our own criterion the inhibitor stays where a lone molecule takes the layer's form within 100 s at 100 Pa, and then can't return to the gas within a second. A form that loses an H to a metal, or an acidic one to a bare metallic nitride's N or a metal's adsorbed O (whose hop to the metal is assumed), stays instead unless it's over 0.2 eV uphill in free energy, with that H adsorbed or gone as H₂ at 0.1 Pa, and always where we lack the H's energy. The layer is then taken to be complete, unless heat removes one of its molecules, or takes one over the top of a scission on a metal (other than a β hydrogen's), within a second, which may only thin it, and the precursor then has no rate. Nor has it where a form that wouldn't last crosses such a top, or loses one of two fragments other than H, sooner than it returns to the gas. Otherwise, where no form stays the surface is taken to be clean, though a few molecules may still break there, and where only another form does, whose layer wasn't calculated, the precursor has no rate. A layer is full by our own cut-off on what a further molecule gains, and a missing molecule's site is as it was before the inhibitor came. Further bonds, cross-links and reactions of a molecule's leftover ligands are left out, and only a few sorts of loss were searched. A form that has given off a by-product is assumed not to return, though on a hydroxylated oxide it might, by taking a neighbouring OH's proton.", "the_inhibitor's_fate": {"TaN(100)": {"r²SCAN+rVV10": ["stays", "thins or decomposes", "thins or decomposes"], "rev-vdW-DF2": ["stays", "thins or decomposes", "thins or decomposes"], "optB88-vdW": ["stays", "thins or decomposes", "thins or decomposes"]}, "SiOCH": {"r²SCAN+rVV10": ["has no known fate (its layer's energies and a lone molecule's disagree)", "has no known fate (its layer's energies and a lone molecule's disagree)", "doesn't stay"], "rev-vdW-DF2": ["doesn't stay by the paths that were found", "has no known fate (its layer's energies and a lone molecule's disagree)", "doesn't stay"], "optB88-vdW": ["has no known fate (its layer's energies and a lone molecule's disagree)", "has no known fate (its layer's energies and a lone molecule's disagree)", "doesn't stay"], "HSE06-D3(BJ)": ["has no known fate (its layer's energies and a lone molecule's disagree)", "has no known fate (its layer's energies and a lone molecule's disagree)", "doesn't stay"], "ωB97M-V": ["has no known fate (its layer's energies and a lone molecule's disagree)", "has no known fate (its layer's energies and a lone molecule's disagree)", "doesn't stay"]}}, "log10_of_the_precursor's_uptake_on_TaN(100)_over_that_on_SiOCH": {"without the inhibitor": {"r²SCAN+rVV10": ["16.7 to 20.6"], "rev-vdW-DF2": ["12.9 to 15.9", 11.8, 9.2], "optB88-vdW": ["11.7 to 15.4", 11.5, 8.9]}}, "at_250_C": {"without the inhibitor": "By r²SCAN+rVV10, on TaN(100) the precursor is taken up by reacting (Ru(EtCp)₂ → Ru(EtCp)* + EtCp*), at about 10^1 s⁻¹. On TaN(100) part of that reaction's way has no calculated top, so the rate may be too high. On SiOCH the precursor is taken up by reacting (O–H* + Ru(EtCp)₂ → O–Ru(EtCp)* + EtCpH), at under 10^-10 s⁻¹. On SiOCH part of that reaction's way has no calculated top, so the rate may be too high. Its calculated uptake is at least tenfold faster on TaN(100) by all 3 methods."}}, "run_times": {"about": "Measured hours of all the calculations that this pair draws on, most of which other records share. A card is a GPU.", "programs": ["dft", "dft", "PET-MAD-S 1.6.0", "dft-python", "simple-dftd3 1.7"], "r²SCAN+rVV10": {"core_hours": 8395.47, "card_hours": 0.04}, "rev-vdW-DF2": {"core_hours": 471.39}, "optB88-vdW": {"core_hours": 439.25}, "HSE06-D3(BJ)": {"core_hours": 0.23, "card_hours": 0.09}, "ωB97M-V": {"core_hours": 0.48, "card_hours": 0.19}, "searches, and other runs": {"core_hours": 1743.7, "card_hours": 0.24}}}